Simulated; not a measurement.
{"formula": "Co8O2(AsO6)(AsO4)2", "space_group": "C2/m", "property": "relaxed structure and formation energy", "method": {"name": "r²SCAN+U (U = 2.3 eV on Co)", "program": "dft", "known_error": "On oxides and halides with a U in our tests, it missed measured formation enthalpies by 0.03 eV per atom and volumes by 1% on average. Its competing phases and elements may have used any of our builds. Put on one zero, their energies agreed within 0.13 meV per atom in nine of ten, but about one magnetic run in fifty ended in another state."}, "notes": ["A learned potential took the relaxation's first steps, and DFT finished it. No distortion of lower symmetry was looked for, except any that an order of spins or orbitals brings, so the crystal may be unstable against one.", "The hull is built from a list of measured and predicted phases of these elements, in the same method. Most of those were relaxed by a learned potential and then loosely by DFT, which in a few left the potential's cell as it was.", "The energies of the metals with a U, and of O₂, F₂ and Cl₂, each have a shift that is fitted to measured formation enthalpies.", "A label such as Co1 counts that element's sites, in the structure's order.", "The formation energy is relative to Co's fitted energy, black As (not its usual form) and O₂'s fitted energy.", "Its gap is called direct or indirect in the zone of the magnetic cell, which is twice as large as the crystal's primitive cell and folds its bands.", "In our tests on oxides, the gap in r²SCAN with a U missed measured ones by 0.5 eV on average, and was about as often too wide as too narrow.", "r²SCAN+U can choose the wrong magnetic order, or give one to a crystal that really has none."], "caution": "Some of these results are doubtful; see the notes after them.", "values": {"formation_energy_eV_per_atom": -1.355, "energy_above_hull_meV_per_atom": 48, "band_gap_eV": 0.06, "gap_is_direct": true, "least_direct_gap_eV": 0.06, "density_g_per_cm3": 5.41, "volume_Å3_per_atom": 10.82, "magnetic_order": "antiferromagnetic", "kind_of_order_is_decided_in_this_method": false, "net_moment_μB_per_formula_unit": 0.0, "dimensions_of_bonding": 3, "is_polar": false, "nearest_neighbours_Å": {"As–O": 1.69, "Co–O": 2.04}, "neighbours": {"Co1": "6 O (2 at 2.12, 2 at 2.13 and 2 at 2.18 Å) [CoO₆ octahedron, angles 74 to 106°]", "Co2": "6 O (1 at 2.05, 4 at 2.06 and 1 at 2.10 Å) [CoO₆ octahedron, angles 75 to 105°]", "Co3": "6 O at 2.04 to 2.18 Å [CoO₆ octahedron, angles 76 to 103°]", "As1": "6 O (4 at 1.83 and 2 at 1.85 Å) [AsO₆ octahedron, angles 87 to 93°]", "As2": "4 O (2 at 1.69, 1 at 1.70 and 1 at 1.73 Å) [AsO₄ tetrahedron, angles 106 to 112°]", "O1": "1 As at 1.85 Å and 4 Co (2 at 2.13 and 2 at 2.18 Å)", "O2 and O5": "1 As at 1.73 to 1.83 Å and 3 Co at 2.06 to 2.18 Å", "O3 and O6": "1 As at 1.69 to 1.70 Å and 2 Co at 2.04 to 2.12 Å", "O4": "5 Co (1 at 2.05, 2 at 2.07 and 2 at 2.12 Å)"}, "shortest_distances_of_other_pairs_Å": {"Co–Co": 2.89}, "lowest_mixture_of_other_formulas": [{"formula": "Co3(AsO4)2", "space_group": "P2_1/c", "share_of_atoms": 0.481, "formation_energy_eV_per_atom": -1.437, "structure_is_from": "the Materials Project"}, {"formula": "Co7O2(AsO6)(AsO4)", "space_group": "Imma", "share_of_atoms": 0.389, "formation_energy_eV_per_atom": -1.394, "structure_is_from": "the Materials Project"}, {"formula": "Co3O4", "space_group": "Fd-3m", "share_of_atoms": 0.13, "formation_energy_eV_per_atom": -1.309, "structure_is_from": "the Materials Project"}], "energy_above_that_mixture_meV_per_atom": 48}, "measured": ["Measured on Co8As3O16 (cobalt aerugite, R-3m): density 5.32 g/cm³ (single crystal, X-ray density)."], "structure": {"cell": {"a": 10.475, "b": 6.066, "c": 9.877, "beta": 111.35}, "sites": [["Co", "4e", 0.25, 0.25, 0], ["Co", "4i", 0.2518, 0, 0.2666], ["Co", "8j", 0.006, 0.2616, 0.2552], ["As", "2a", 0, 0, 0], ["As", "4i", 0.1887, 0, 0.5779], ["O", "4i", 0.1086, 0, 0.8887], ["O", "4i", 0.1251, 0, 0.3901], ["O", "4i", 0.3618, 0, 0.6287], ["O", "4i", 0.3681, 0, 0.1391], ["O", "8j", 0.1128, 0.2071, 0.1198], ["O", "8j", 0.1322, 0.2306, 0.6333]], "relaxed_in": "r²SCAN+U (U = 2.3 eV on Co)", "before_relaxation": {"source": "a calculated one from the Materials Project", "space_group": "C2/m", "cell": {"a": 10.474, "b": 6.162, "c": 9.913, "beta": 110.21}, "sites": [["Co", "4e", 0.25, 0.25, 0], ["Co", "4i", 0.2522, 0, 0.2671], ["Co", "8j", 0.0053, 0.2597, 0.2553], ["As", "2a", 0, 0, 0], ["As", "4i", 0.1892, 0, 0.5811], ["O", "4i", 0.108, 0, 0.8831], ["O", "4i", 0.1254, 0, 0.3912], ["O", "4i", 0.3651, 0, 0.6315], ["O", "4i", 0.3671, 0, 0.1353], ["O", "8j", 0.1146, 0.2109, 0.1162], ["O", "8j", 0.131, 0.2346, 0.6346]]}}, "notes_on_the_results": {"notes": ["Through its 6 O, Co1 shares edges with 6 Co and 2 As, and corners with 6 Co (Co–O–Co 162 to 170°). Through its 6 O, Co2 shares edges with 6 Co and 1 As, and corners with 3 As. Through its 6 O, Co3 shares edges with 5 Co and 1 As, and corners with 3 Co (Co–O–Co 162 to 170°) and 3 As. Through its 6 O, As1 shares edges with 10 Co. Through its 4 O, As2 shares corners with 9 Co.", "No other structure of this formula was found to lie lower.", "The magnetic order is undecided, since the lowest states are too close to rank with confidence.", "Occupations of the d shells' natural orbitals, out of 1 for each spin, with U = 2.3 eV on Co: Co1, majority 1.00 × 3, 0.99 × 2 and minority 0.99 × 2, 0.14, 0.11, 0.04; Co2, majority 1.00 × 3, 0.98, 0.92 and minority 1.00, 0.99, 0.14, 0.13, 0.05; Co3, majority 1.00 × 3, 0.99 × 2 and minority 0.99, 0.94, 0.13, 0.12, 0.05.", "The electrons with a U may settle in several states, and this is the lowest that a search found in this cell."]}, "run_times": {"relaxation_and_ground_state": ["The learned potential PET-OMat, first guess at the structure, which DFT may not use (27 atoms): 12 s on 4 vCPUs (AMD EPYC).", "r²SCAN+U single point, 3 runs (27 atoms, 32 k-points, spin-polarised): 47 to 50 s each on 4 vCPUs (AMD EPYC), summing to 2.5 min.", "r²SCAN+U single point, 65 runs: from 9 s (27 atoms, 96 k-points, light settings) to 5.8 min (27 atoms, 96 k-points, spin-polarised, light settings) on 16 vCPUs (AMD EPYC), summing to 64 min.", "r²SCAN+U search for the lowest filling of the orbitals (27 atoms, 15 k-points, spin-polarised, light settings): 13 min on 4 vCPUs (AMD EPYC).", "r²SCAN+U search for the lowest filling of the orbitals (54 atoms, 9 k-points, spin-polarised, light settings): 48 s on 16 vCPUs (AMD EPYC).", "r²SCAN+U relaxation, 5 runs (spin-polarised): from 63 s (27 atoms, 144 k-points, 6 steps) to 9.1 min (27 atoms, 384 k-points, 15 steps) on 16 vCPUs (AMD EPYC), summing to 18 min.", "r²SCAN+U single point with band energies, 2 runs (54 atoms, 192 k-points, spin-polarised): 2.0 min (bands at 33 k-points) and 4.5 min (bands at 137 k-points) on 16 vCPUs (AMD EPYC).", "Together these used 25 vCPU-hours."]}}